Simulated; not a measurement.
{"formula": "SrY2S4", "space_group": "I-42d", "property": "band gap", "method": {"name": "HSE06, without phonons or spin–orbit coupling, but for the values that name the coupling", "program": "dft", "known_error": "In our tests on 150 semiconductors to which it gave 1 to 4 eV, HSE06 missed the measured gap by 0.3 eV on average, and was up to about 1 eV too narrow in ionic ones."}, "caution": "The crystal's structure or ground state is in some doubt; see the notes after the results.", "structure": {"cell": {"a": 8.539, "c": 8.522}, "sites": [["Sr", "4a", 0, 0, 0], ["Y", "8d", 0.3848, 0.25, 0.125], ["S", "16e", 0.0709, 0.1744, 0.3162]], "relaxed_in": "r²SCAN", "starting_structure": "a calculated one from the Alexandria database"}, "values": {"band_gap_eV": 3.14, "gap_type": "direct", "valence_top_at": "Γ", "conduction_bottom_at": "Γ", "least_direct_gap_eV": 3.14, "band_gap_with_spin_orbit_eV": 3.1}, "measured": ["Measured on SrY2S4 (orthorhombic, Pnma): band gap 3.1 eV."], "ground_state": {"method": "r²SCAN", "program": "dft", "energy_above_hull_meV_per_atom": 80, "band_gap_eV": 2.6, "magnetic_order": "none"}, "notes_on_the_results": {"notes": ["The gap with spin–orbit coupling is HSE06's, less the 0.04 eV that the coupling takes from the gap in r²SCAN on this structure.", "The remaining notes are on the crystal's structure and ground state.", "The crystal lies 80 meV per atom above another structure of this formula, one from the Materials Project in space group Pnma."]}, "run_times": {"this_property": ["HSE06 single point with band energies (14 atoms, 3×3×3 k-mesh, bands at 3 k-points): 10 s on 16 vCPUs (AMD EPYC).", "r²SCAN+SOC single point with band energies (14 atoms, 3×3×3 k-mesh, with a search for the band edges over many further k-points): 17 s on 16 vCPUs (AMD EPYC).", "Together these used 7.2 vCPU-minutes.", "Of these, the runs added for a study of the band edges with spin–orbit coupling (methods run: r²SCAN+SOC) used 4.5 vCPU-minutes.", "A calculation may also rest on runs that weren't added for it."]}}